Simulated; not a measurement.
{"formula": "CsSm2CuSe4", "space_group": "Cmcm", "property": "infrared spectrum", "method": {"name": "r²SCAN+rVV10, from the harmonic vibrations at Γ and the Born charges, with the response to a field in r²SCAN", "program": "our DFT code", "known_error": "In our tests of r²SCAN on 200 measured infrared and Raman lines of 41 crystals, half of the frequencies were within 1.6% and nine in ten within 7%, soft ones worst, but no intensity was compared with a measurement; none of those tests used our PAW files with 4f in the core."}, "notes": ["By symmetry, the optical modes are 7Ag + 5B1g + 2B2g + 7B3g, seen in Raman spectra alone; 8B1u + 8B2u + 5B3u, seen in infrared spectra alone; and 3Au, seen in neither.", "Only a few kinds of bond are examined in naming a mode's motion, so it may also stretch others.", "The lines are at their harmonic, transverse frequencies. Stability away from Γ wasn't calculated. Intensities are areas, averaged over directions and for a mole of the formula as it's written. A relative one has the largest as 100, and is null where symmetry forbids the line. Brackets give the direction of the field that is absorbed. Only the main shares of the kinetic energy are given.", "The remaining notes are on the crystal's structure and ground state.", "Sm is calculated as trivalent, with its 4f electrons held in the core, so their moment and levels are left out. Its PAW file is pslibrary's, regenerated with an added f projector that was set by agreement with VASP.", "Sm's empty 4f level may really lie below the conduction band, and narrow the gap.", "r²SCAN+rVV10 puts Cu's and Ag's filled d levels too high, so such a compound's gap is typically 0.6 to 1.1 eV too narrow, and can close."], "values": {"infrared_active_lines": 21, "strongest_line_cm-1": 163, "its_intensity_km_per_mol": 471, "total_intensity_km_per_mol": 1777, "highest_polar_longitudinal_frequency_cm-1": 214, "lines": [{"frequency_cm-1": 34, "symmetry": "B1u (∥ c)", "relative_intensity": 1, "raman_active": false, "kinetic_energy": "Sm 45%, Se 39%"}, {"frequency_cm-1": 39, "symmetry": "Au", "relative_intensity": null, "raman_active": false, "kinetic_energy": "Sm 64%, Se 36%"}, {"frequency_cm-1": 45, "symmetry": "B1g", "relative_intensity": null, "raman_active": true, "kinetic_energy": "Cs 34%, Se 29%, Cu 25%"}, {"frequency_cm-1": 56, "symmetry": "Ag", "relative_intensity": null, "raman_active": true, "kinetic_energy": "Cs 51%, Se 28%"}, {"frequency_cm-1": 58, "symmetry": "B3u (∥ a)", "relative_intensity": 2, "raman_active": false, "kinetic_energy": "Cu 40%, Se 28%, Sm 23%"}, {"frequency_cm-1": 60, "symmetry": "B3g", "relative_intensity": null, "raman_active": true, "kinetic_energy": "Cs 79%"}, {"frequency_cm-1": 61, "symmetry": "B1g", "relative_intensity": null, "raman_active": true, "kinetic_energy": "Sm 56%, Cu 25%, Se 19%"}, {"frequency_cm-1": 63, "symmetry": "B2g", "relative_intensity": null, "raman_active": true, "kinetic_energy": "Sm 83%, Se 17%"}, {"frequency_cm-1": 71, "symmetry": "B2u (∥ b)", "relative_intensity": 1, "raman_active": false, "kinetic_energy": "Se 83%, Sm 16%"}, {"frequency_cm-1": 73, "symmetry": "B3g", "relative_intensity": null, "raman_active": true, "kinetic_energy": "Sm 66%, Se 18%"}, {"frequency_cm-1": 74, "symmetry": "B2u (∥ b)", "relative_intensity": 0, "raman_active": false, "kinetic_energy": "Se 46%, Sm 25%, Cu 19%"}, {"frequency_cm-1": 75, "symmetry": "B1u (∥ c)", "relative_intensity": 3, "raman_active": false, "kinetic_energy": "Cs 67%, Sm 20%"}, {"frequency_cm-1": 78, "symmetry": "B1u (∥ c)", "relative_intensity": 3, "raman_active": false, "kinetic_energy": "Se 87%"}, {"frequency_cm-1": 79, "symmetry": "B3u (∥ a)", "relative_intensity": 0, "raman_active": false, "kinetic_energy": "Cs 72%, Cu 18%"}, {"frequency_cm-1": 80, "symmetry": "B1g", "relative_intensity": null, "raman_active": true, "kinetic_energy": "Cs 63%, Cu 16%, Sm 15%"}, {"frequency_cm-1": 91, "symmetry": "B2u (∥ b)", "relative_intensity": 1, "raman_active": false, "kinetic_energy": "Cs 63%, Se 19%, Sm 15%"}, {"frequency_cm-1": 94, "symmetry": "Ag", "relative_intensity": null, "raman_active": true, "kinetic_energy": "Cu 47%, Sm 19%, Cs 17%"}, {"frequency_cm-1": 96, "symmetry": "B3g", "relative_intensity": null, "raman_active": true, "kinetic_energy": "Cu 74%, Se 22%"}, {"frequency_cm-1": 102, "symmetry": "B1u (∥ c)", "relative_intensity": 13, "raman_active": false, "kinetic_energy": "Cu 54%, Sm 32%"}, {"frequency_cm-1": 107, "symmetry": "B3g", "relative_intensity": null, "raman_active": true, "kinetic_energy": "Sm 53%, Se 40%"}, {"frequency_cm-1": 108, "symmetry": "Ag", "relative_intensity": null, "raman_active": true, "kinetic_energy": "Sm 77%, Se 20%"}, {"frequency_cm-1": 113, "symmetry": "B2u (∥ b)", "relative_intensity": 21, "raman_active": false, "kinetic_energy": "Sm 44%, Cu 35%"}, {"frequency_cm-1": 115, "symmetry": "Ag", "relative_intensity": null, "raman_active": true, "kinetic_energy": "Sm 42%, Cs 29%, Se 28%"}, {"frequency_cm-1": 116, "symmetry": "Au", "relative_intensity": null, "raman_active": false, "kinetic_energy": "Se 81%, Sm 19%"}, {"frequency_cm-1": 117, "symmetry": "B3u (∥ a)", "relative_intensity": 77, "raman_active": false, "kinetic_energy": "Se 81%, Sm 19%"}, {"frequency_cm-1": 141, "symmetry": "Au", "relative_intensity": null, "raman_active": false, "kinetic_energy": "Se 83%, Sm 17%"}, {"frequency_cm-1": 142, "symmetry": "B3u (∥ a)", "relative_intensity": 52, "raman_active": false, "kinetic_energy": "Se 81%, Sm 16%"}, {"frequency_cm-1": 146, "symmetry": "B2g", "relative_intensity": null, "raman_active": true, "kinetic_energy": "Se 83%, Sm 17%"}, {"frequency_cm-1": 147, "symmetry": "B1g", "relative_intensity": null, "raman_active": true, "kinetic_energy": "Se 80%, Sm 17%"}, {"frequency_cm-1": 148, "symmetry": "B1u (∥ c)", "relative_intensity": 16, "raman_active": false, "kinetic_energy": "Se 65%, Sm 34%"}, {"frequency_cm-1": 150, "symmetry": "B2u (∥ b)", "relative_intensity": 62, "raman_active": false, "kinetic_energy": "Se 70%, Sm 16%"}, {"frequency_cm-1": 154, "symmetry": "B1u (∥ c)", "relative_intensity": 1, "raman_active": false, "kinetic_energy": "Se 93%"}, {"frequency_cm-1": 163, "symmetry": "B1u (∥ c)", "relative_intensity": 100, "raman_active": false, "kinetic_energy": "Se 64%, Sm 19%, Cu 17%"}, {"frequency_cm-1": 164, "symmetry": "B2u (∥ b)", "relative_intensity": 8, "raman_active": false, "kinetic_energy": "Se 81%"}, {"frequency_cm-1": 167, "symmetry": "Ag", "relative_intensity": null, "raman_active": true, "kinetic_energy": "Se 64%, Cu 23%"}, {"frequency_cm-1": 171, "symmetry": "B3g", "relative_intensity": null, "raman_active": true, "kinetic_energy": "Se 52%, Sm 46%"}, {"frequency_cm-1": 172, "symmetry": "B2u (∥ b)", "relative_intensity": 7, "raman_active": false, "kinetic_energy": "Se 77%, Sm 21%"}, {"frequency_cm-1": 174, "symmetry": "B3u (∥ a)", "relative_intensity": 5, "raman_active": false, "kinetic_energy": "Se 66%, Cu 33%", "motion": "stretches Cu–Se"}, {"frequency_cm-1": 175, "symmetry": "B1g", "relative_intensity": null, "raman_active": true, "kinetic_energy": "Se 66%, Cu 33%", "motion": "stretches Cu–Se"}, {"frequency_cm-1": 176, "symmetry": "Ag", "relative_intensity": null, "raman_active": true, "kinetic_energy": "Se 51%, Sm 38%"}, {"frequency_cm-1": 189, "symmetry": "Ag", "relative_intensity": null, "raman_active": true, "kinetic_energy": "Se 93%"}, {"frequency_cm-1": 189, "symmetry": "B3g", "relative_intensity": null, "raman_active": true, "kinetic_energy": "Se 80%, Cu 20%", "motion": "stretches Cu–Se"}, {"frequency_cm-1": 200, "symmetry": "B3g", "relative_intensity": null, "raman_active": true, "kinetic_energy": "Se 81%, Sm 18%"}, {"frequency_cm-1": 200, "symmetry": "B1u (∥ c)", "relative_intensity": 1, "raman_active": false, "kinetic_energy": "Se 90%"}, {"frequency_cm-1": 205, "symmetry": "B2u (∥ b)", "relative_intensity": 3, "raman_active": false, "kinetic_energy": "Se 71%, Sm 22%"}]}, "structure": {"cell": {"a": 4.189, "b": 14.672, "c": 14.51}, "sites": [["Cs", "4c", 0, 0.1064, 0.25], ["Sm", "8f", 0, 0.3656, 0.0615], ["Cu", "4c", 0, 0.8341, 0.25], ["Se", "4a", 0, 0, 0], ["Se", "4c", 0, 0.4219, 0.25], ["Se", "8f", 0, 0.2599, 0.6099]], "relaxed_in": "r²SCAN+rVV10", "starting_structure": "a measured one from the Crystallography Open Database"}, "ground_state": {"method": "r²SCAN+rVV10", "program": "our DFT code", "energy_above_hull_meV_per_atom": 0, "magnetic_order_without_4f_moments": "none"}, "notes_on_the_results": {"notes": ["The Born charges, as means over directions and each element's atoms, are 1.30 for Cs, 4.15 for Sm, 0.49 for Cu and −2.52 for Se. A line's dipole needn't follow from the mean Born charges, since their principal values run from 1.10 to 1.66 for Cs and from −3.75 to −1.28 for Se."]}, "run_times": {"this_property": ["Our DFT code, r²SCAN+rVV10 finite-difference Γ-point phonons with their ground state (16 atoms, 80 k-points): 12 min on 16 vCPUs (AMD EPYC).", "Our DFT code, r²SCAN DFPT permittivity and Born charges with their ground state (16 atoms, 80 k-points, 384-point k-mesh for the field's response in a reduced basis): 14 min on 16 vCPUs (AMD EPYC).", "Together these used 6.9 vCPU-hours."]}}